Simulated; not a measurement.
{"formula": "SrAlIO6", "space_group": "P-31c", "property": "effective masses", "method": {"name": "r²SCAN without spin–orbit coupling or phonons, as the bare bands' conductivity masses, averaged over each edge's carriers at 300 K", "program": "The DFT code and BoltzTraP2 26.3.1", "known_error": "We have no test on bands as narrow as its holes', whose masses depend strongly on the functional, and whose real carriers often hop as small polarons, while in our tests the electrons' masses of 12 semiconductors were 8% off HSE06's."}, "notes": ["A carrier's mass is the harmonic mean over directions.", "The distance to the next band is the least at one k-point, among the states within 0.1 eV of the edge.", "Coordinates of k are in the reciprocal axes of the conventional cell.", "The remaining notes are on the crystal's structure and ground state.", "The gap in r²SCAN is typically 20 to 30% too narrow, by our tests."], "structure": {"cell": {"a": 5.035, "c": 10.849}, "sites": [["Sr", "2b", 0, 0, 0], ["Al", "2c", "1/3", "2/3", 0.25], ["I", "2d", "2/3", "1/3", 0.25], ["O", "12i", 0.0043, 0.3825, 0.6523]], "relaxed_in": "r²SCAN", "starting_structure": "a calculated one from the Alexandria database"}, "values": {"electron_mass_mₑ": 0.7, "electron_masses_by_direction_mₑ": {"in the ab plane": 0.59, "along c": 1.1}, "electron_density_of_states_mass_mₑ": 0.69, "effective_density_of_conduction_states_at_300_K_per_cm3": 1.4e+19, "conduction_bottom_at": "Γ", "distance_to_the_next_conduction_band_eV": 0.26, "hole_mass_mₑ": 9.2, "hole_masses_by_direction_mₑ": {"in the ab plane": 9.5, "along c": 8.6}, "hole_density_of_states_mass_mₑ": 18, "effective_density_of_valence_states_at_300_K_per_cm3": 2e+21, "valence_top_at": "near k = (0.21, 0.19, 0.36)", "distance_to_the_next_valence_band_eV": 0.0}, "ground_state": {"method": "r²SCAN", "program": "dft", "energy_above_hull_meV_per_atom": 0, "magnetic_order": "none"}, "run_times": {"this_property": ["r²SCAN single point with band energies, 2 runs (18 atoms, 48 k-points): 5 s (bands at 1 k-point) and 10 s (bands at 35 k-points) on 4 vCPUs (AMD EPYC).", "r²SCAN single point with band energies, 4 runs (18 atoms, 48 k-points): from 7 s (bands at 63 k-points) to 13 s (bands at 320 k-points) on 16 vCPUs, summing to 42 s.", "BoltzTraP2, band interpolation and Boltzmann transport (18 atoms, 8 bands, 260 irreducible k-points): 5 s on 4 vCPUs (AMD EPYC).", "Together these used 13 vCPU-minutes."]}}